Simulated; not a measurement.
{"fragment": "SiClI2", "formula": "SiClI2", "face": "NiSi₂(111)", "about": "Part of a network of reactions for the thermal atomic layer deposition of NiSi2 on itself. The slab was cut from the crystal at rev-vdW-DF2's lattice (a = 5.437 Å), and is 10.9 Å thick, with its lowest 50% of atoms held and Si outermost. In rev-vdW-DF2 it had the lowest surface energy of 18 endings of 9 low-index faces that aren't polar, each in its smallest cell, at chemical potentials midway between those of the film's equilibria with its two neighbouring solids. In rev-vdW-DF2's tests of this slab with Cl, CO and an adatom, a finer k-mesh than the energies' moved an energy of adsorption by up to 0.02 eV (2.5%), a wider cell (where the site was the same) by 0.009 eV (1.1%), and more held layers by 0.01 eV (1.2%), where the percentages are of those energies' mean size.", "method": "Plane-wave PAW DFT. rev-vdW-DF2 made the structures and vibrations, from starts that learned potentials proposed, and r²SCAN+rVV10, optB88-vdW and RPBE are single points on those structures. optB88-vdW is close kin to rev-vdW-DF2, so their agreement shows little, and RPBE has no dispersion, so it binds large fragments too weakly. A star marks what is adsorbed. Each fragment is alone in its cell on a clean face, where a film that grows is crowded and rough. Energies are electronic, with no zero-point energy unless they say so. The slab is Ni36Si72, with its lowest 54 atoms held, in a cell of 1.15 nm² by 27.5 Å, with a dipole correction. Its k-mesh is 2×2 shifted for structures and 3×3 shifted for energies, which are extrapolated from a Gaussian smearing of 0.2 eV. Each energy had a search for lower electronic states. rev-vdW-DF2's also tested for a magnet, and the other methods have spin only where it found one. Free molecules and solids were relaxed in rev-vdW-DF2 too, in cells and meshes of their own, and each method has one cutoff for them and the slab. Atoms count as bonded within 1.22 times the sum of their covalent radii plus 0.1 Å, and hollows of different stacking aren't told apart. Wavenumbers are with the slab held still, so by the reduced mass the stretch of a bond to one of its atoms is too low, by up to about half where that atom is much the lighter.", "search": "The learned potential PET-MAD relaxed 112 starts, which were made by docking it at random sites. It then tried 64 changes to the lowest. Another learned potential relaxed 144 more starts. DFT relaxed 2 of the proposed structures.", "known_errors": ["Against 9 binding energies of H, O and small molecules on Ru, Rh and Ir, derived from measurements, the mean absolute error was 0.33 eV (29% of the mean size) in rev-vdW-DF2, 0.49 (43%) in r²SCAN+rVV10, 0.33 (29%) in optB88-vdW and 0.29 (25%) in RPBE. In rev-vdW-DF2, all of them were too strong. RPBE's error is mostly that of NH₃ and two alkanes, which it binds too weakly or not at all. In rev-vdW-DF2, 7 differences between them of over 0.2 eV (0.61 on average) were 25% off, and 100% had the right sign. So rev-vdW-DF2 missed our pass mark (0.2 eV and 25%, with differences under 50% off and 85% right in sign). Trends between faces are barely tested. No measured case had a halogen, a precursor or a large ligand, or was on Mo or a compound.", "A random 75 early fragments were searched again, about three times as hard and from another seed. In rev-vdW-DF2 that found a state over 0.1 eV lower (3% of a mean formation energy) in 6 of them, by at most 0.8 eV. The larger ones among them had had about 50 to 65 starts on PET-MAD, where later ones have 112."], "first_starts_that_became_something_else_on_PET-MAD": {"SiClI* + I*": 19, "SiI2* + Cl*": 10, "SiCl* + 2 I*": 4}, "formation_energy_eV": {"reaction": "HCl(g) + SiH4(g) + 2 HI(g) → SiClI2* + 3.5 H2(g)", "rev-vdW-DF2": -3.34, "r²SCAN+rVV10": -3.47, "optB88-vdW": -3.5, "RPBE": -2.16, "range": "1.34 eV, 43% of their mean size (0.16 eV without RPBE)", "signs": "agree"}, "in_rev-vdW-DF2": {"bonded": "Si to 1 Si", "bonds_to_the_slab_Å": {"Si2–Si(s)": [2.36]}, "own_bonds_Å": {"Cl1–Si2": 2.08, "Si2–I3": 2.48, "Si2–I4": 2.48}, "bader_charge_e": -0.22, "bader_charges_e": {"Cl1": -0.73, "Si2": 1.36, "I3": -0.42, "I4": -0.42}, "work_function_eV": {"clean": 4.74, "with_it": 4.88}, "largest_move_of_a_slab_atom_Å": 0.03, "wavenumbers_cm-1": "13 20 22 50 50 84 98 115 176 359 367 498", "structure_Å": "Cl1 0.00 0.00 3.06; Si2 -1.69 0.98 2.34; I3 -1.66 3.29 3.24; I4 -3.68 -0.20 3.24; Si(s) -1.71 0.99 -0.01"}, "run_times": ["a search for a fragment's poses with the learned potential PET-MAD (112 atoms): 552 s on 16 vCPUs (Intel Xeon).", "relaxations with a learned potential, and not DFT (112 atoms): 14 s on one shared H100.", "rev-vdW-DF2 relaxation of a slab, 3 runs (108 to 112 atoms): 33 to 122 s each on 16 vCPUs (AMD EPYC).", "rev-vdW-DF2 single point on a slab, with a search for lower electronic states, 3 runs (108 to 112 atoms): 26 to 308 s each on 16 vCPUs (AMD EPYC).", "r²SCAN+rVV10 single point on a slab, with a search for lower electronic states, 2 runs (108 to 112 atoms): 128 to 196 s each on 16 vCPUs (AMD EPYC).", "optB88-vdW single point on a slab, with a search for lower electronic states, 2 runs (108 to 112 atoms): 47 to 69 s each on 16 vCPUs (AMD EPYC).", "RPBE single point on a slab, with a search for lower electronic states, 2 runs (108 to 112 atoms): 45 to 99 s each on 16 vCPUs (AMD EPYC, Intel Xeon).", "rev-vdW-DF2 force constants of an adsorbate by finite differences in the DFT code (112 atoms): 408 s on 16 vCPUs (AMD EPYC)."]}